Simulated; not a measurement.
{"formula": "Cs3Rb2NaCl6", "space_group": "C2/m", "property": "relaxed structure and formation energy", "method": {"name": "r²SCAN+rVV10", "program": "dft"}, "notes": ["A learned potential took the relaxation's first steps, and DFT finished it. No distortion of lower symmetry was looked for, except any that an order of spins or orbitals brings, so the crystal may be unstable against one.", "The hull is built from a list of measured and predicted phases of these elements, in the same method. Most of those were relaxed by a learned potential and then loosely by DFT, which in a few left the potential's cell as it was.", "A label such as Cs1 counts that element's sites, in the structure's order.", "The formation energy is relative to bcc Cs, bcc Rb, bcc Na and Cl₂ molecules.", "Our list of phases has no other structure of this formula, so none was compared.", "The gap of a halide in r²SCAN+rVV10 is typically 25 to 35% too narrow, by our tests."], "values": {"formation_energy_eV_per_atom": -2.235, "energy_above_hull_meV_per_atom": 53, "cohesive_energy_eV_per_atom": 3.32, "band_gap_eV": 5.35, "gap_is_direct": true, "least_direct_gap_eV": 5.35, "density_g_per_cm3": 3.15, "volume_Å3_per_atom": 35.42, "magnetic_order": "none", "dimensions_of_bonding": 3, "is_polar": false, "nearest_neighbours_Å": {"Na–Cl": 2.95, "Rb–Cl": 3.24, "Cs–Cl": 3.37}, "neighbours": {"Cs1": "6 Cl (4 at 3.37 and 2 at 3.55 Å) [CsCl₆ octahedron, angles 78 to 102°]", "Cs2": "6 Cl (2 at 3.38, 2 at 3.39 and 2 at 3.54 Å) [CsCl₆ octahedron, angles 78 to 98°]", "Rb": "6 Cl (2 at 3.24 and 4 at 3.25 Å) [RbCl₆ octahedron, angles 79 to 96°]", "Na": "6 Cl (4 at 2.95 and 2 at 3.03 Å) [NaCl₆ octahedron]", "Cl1": "1 Na at 3.03 Å, 2 Rb at 3.25 Å and 3 Cs (2 at 3.39 and 1 at 3.55 Å)", "Cl2": "1 Na at 2.95 Å, 2 Rb at 3.24 and 3.25 Å and 3 Cs (1 at 3.37, 1 at 3.38 and 1 at 3.54 Å)"}, "lowest_mixture_of_other_formulas": [{"formula": "CsCl", "space_group": "Pm-3m", "share_of_atoms": 0.5, "formation_energy_eV_per_atom": -2.341, "structure_is_from": "the Materials Project"}, {"formula": "RbCl", "space_group": "Pm-3m", "share_of_atoms": 0.333, "formation_energy_eV_per_atom": -2.282, "structure_is_from": "the Materials Project"}, {"formula": "NaCl", "space_group": "Fm-3m", "share_of_atoms": 0.167, "formation_energy_eV_per_atom": -2.147, "structure_is_from": "the Materials Project"}], "energy_above_that_mixture_meV_per_atom": 53}, "structure": {"cell": {"a": 8.017, "b": 13.804, "c": 8.132, "beta": 109.16}, "sites": [["Cs", "2a", 0, 0, 0], ["Cs", "4g", 0, 0.3253, 0], ["Rb", "4h", 0, 0.1648, 0.5], ["Na", "2d", 0, 0.5, 0.5], ["Cl", "4i", 0.2673, 0, 0.7274], ["Cl", "8j", 0.2244, 0.3467, 0.7158]], "relaxed_in": "r²SCAN+rVV10", "before_relaxation": {"source": "a calculated one from the Alexandria database", "space_group": "C2/m", "cell": {"a": 8.242, "b": 14.262, "c": 8.253, "beta": 109.52}, "sites": [["Cs", "2a", 0, 0, 0], ["Cs", "4g", 0, 0.3305, 0], ["Rb", "4h", 0, 0.1658, 0.5], ["Na", "2d", 0, 0.5, 0.5], ["Cl", "4i", 0.2646, 0, 0.724], ["Cl", "8j", 0.2291, 0.3446, 0.7219]]}}, "notes_on_the_results": {"notes": ["The RbCl in the mixture lies 5 meV per atom below its usual form, which is in space group Fm-3m (COD 9009736).", "No moments survive from a start with parallel spins.", "The band gap is direct, at Γ."], "on_the_method": {"known_error": "On compounds with a large volume per atom in our tests, it missed measured formation enthalpies by 0.06 eV per atom and volumes by 1.7% on average. Its competing phases and elements may have used any of our builds. Put on one zero, their energies agreed within 0.13 meV per atom in nine of ten, but about one magnetic run in fifty ended in another state."}}, "run_times": {"relaxation_and_ground_state": ["The learned potential PET-MAD, first guess at the structure, which DFT may not use (12 atoms): 11 s on 4 vCPUs (AMD EPYC).", "r²SCAN+rVV10 single point (12 atoms, 3×3×3 k-mesh, spin-polarised): 21 s on 4 vCPUs (Intel Xeon).", "r²SCAN+rVV10 relaxation, 2 runs (12 atoms): 7 s (3×3×3 k-mesh, 6 steps) and 14 s (96 k-points, 2 steps) on 16 vCPUs.", "r²SCAN+rVV10 single point with band energies (12 atoms, 3×3×3 k-mesh, bands at 80 k-points): 17 s on 16 vCPUs (Intel Xeon).", "r²SCAN+rVV10 single point with band energies (12 atoms, 3×3×3 k-mesh, bands at 5 k-points): 12 s on 4 vCPUs (Intel Xeon).", "Together these used 13 vCPU-minutes."]}}